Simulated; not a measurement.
{"formula": "Ca2Ru2As2N", "space_group": "C2/m", "property": "orbital make-up of the electronic states", "method": {"name": "r²SCAN, with Löwdin's projections of the states", "program": "our DFT code", "known_error": "In our tests on 61 crystals, our DFT code and VASP agreed within 0.05 eV on a centre and 1 point on a share nine times in ten, but another choice of orbitals often changes a share by 10 to 60% of itself, and typically moves a centre by 0.1 eV, or by 0.3 for an early metal's d and 0.7 for a metal's p."}, "notes": ["Our DFT code projects the states on free atoms' orbitals, made orthogonal by Löwdin's method, and our own script averages over energy, so counts and shares are approximate.", "A shell's centre is the mean energy of the middle 80% of its filled states, over all its element's atoms, and its marks are the means around their 10% and 90% points. Its count includes its share of the bonds, so a formally empty shell has one too.", "What a shell has below the lowest energy that is counted, as in the 2s bands of N, O and F, is left out, so its count can be short.", "Energies are from the Fermi level, and states are counted down to −12 eV, or −17 for As 4s. A shell may have gaps between its marks, so its centre is a mean and needn't be a level. Weight in a distant band can pull a mark far out, and the centre too.", "Densities of states are of both spins, and are converged to about 5%, except beside narrow peaks and in dips. Those at the Fermi level are averaged over about 0.1 eV, so beside a steep edge they take in its tail.", "The rest of the states lies in shells that aren't named, such as most elements' outer s, or in no orbital, as between the atoms. Most metals' empty p shells aren't projected on, so their neighbours' counts and shares take in part of that weight.", "The empty d shell of Ca is projected on for the shares, and not for the counts.", "The d shell of Ca is wide enough to take in part of the neighbours' states, so its weight at the Fermi level can be too high."], "structure": {"cell": {"a": 11.348, "b": 3.902, "c": 6.882, "beta": 124.04}, "sites": [["Ca", "4i", 0.4409, 0, 0.7058], ["Ru", "4i", 0.1848, 0, 0.069], ["As", "4i", 0.1763, 0, 0.7064], ["N", "2a", 0, 0, 0]], "relaxed_in": "r²SCAN", "starting_structure": "a calculated one from the Alexandria database"}, "values": {"filled_shells": {"Ru 4d": {"electrons_per_atom": 7.2, "centre_eV": -3.22, "lower_mark_eV": -6.2, "upper_mark_eV": -0.8}, "As 4s": {"electrons_per_atom": 1.7, "centre_eV": -11.96, "lower_mark_eV": -12.5, "upper_mark_eV": -7.7}, "As 4p": {"electrons_per_atom": 3.9, "centre_eV": -4.04, "lower_mark_eV": -5.6, "upper_mark_eV": -1.4}, "N 2p": {"electrons_per_atom": 4.2, "centre_eV": -5.55, "lower_mark_eV": -6.8, "upper_mark_eV": -2.3}}, "states_at_the_fermi_level_per_eV_per_atom": 0.46, "mean_states_per_eV_per_atom_in_ranges_from_the_fermi_level": {"−1.5 to 0 eV": 0.43, "−0.3 to 0 eV": 0.49, "0 to 0.3 eV": 0.46, "0 to 1.5 eV": 0.58}, "shares_at_the_fermi_level_percent": {"Ru 4d": 53, "As 4p": 16, "Ca 3d": 14, "N 2p": 10, "As 4s": 1, "the rest": 6}, "states_at_the_fermi_level_per_eV_per_atom_of_its_element": {"Ca 3d": 0.23, "Ru 4d": 0.86, "As 4s": 0.02, "As 4p": 0.25, "N 2p": 0.31}}, "ground_state": {"method": "r²SCAN", "program": "our DFT code", "energy_above_hull_meV_per_atom": 11, "magnetic_order": "none"}, "notes_on_the_results": {"notes": ["Within 1.5 eV of the Fermi level the density of states, per eV and atom and averaged over about 0.1 eV, is highest (0.81) at +0.95 eV. Within 1.5 eV of the Fermi level it is lowest (0.37) at −0.95 eV."]}, "run_times": {"this_property": ["Our DFT code, r²SCAN single point with density of states, 2 runs (7 atoms, 11×11×11 k-mesh, 19×19×19 k-mesh for the density of states): 63 s each on 16 vCPUs (AMD EPYC).", "Of these, the runs added for the analysis of the shells (methods run: r²SCAN) used 17 vCPU-minutes.", "Of these, the runs added for the analysis of the Fermi level (methods run: r²SCAN) used 17 vCPU-minutes.", "A calculation may also rest on runs that weren't added for it."]}}